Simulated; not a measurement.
{"formula": "Ba2ZnSnS5", "space_group": "Cmc2_1", "property": "band gap under pressure", "method": {"name": "r²SCAN+rVV10, from cells of slightly less and more volume with the shape and atoms relaxed, at 0 K", "program": "dft", "known_error": "In our tests of r²SCAN on nine mostly stiff crystals without moments, the gap's dE/d ln V was on average 1.0 eV from the measured one and its dE/dP 7 meV per GPa, though a soft crystal's error per GPa can be many times that."}, "notes": ["The slopes leave out spin–orbit coupling, which can change them."], "caution": "Some of these results are doubtful; see the notes after them.", "structure": {"cell": {"a": 4.01, "b": 18.021, "c": 12.552}, "sites": [["Ba", "4a", 0, 0.1121, 0], ["Ba", "4a", 0, 0.1271, 0.3843], ["Zn", "4a", 0, 0.4369, 0.2547], ["Sn", "4a", 0, 0.2123, 0.6725], ["S", "4a", 0, 0.07, 0.6557], ["S", "4a", 0, 0.2846, 0.0367], ["S", "4a", 0, 0.305, 0.3137], ["S", "4a", 0, 0.3488, 0.6899], ["S", "4a", 0, 0.5003, 0.4094]], "relaxed_in": "r²SCAN+rVV10", "starting_structure": "a calculated one from the Alexandria database"}, "values": {"gap_slope_with_pressure_meV_per_GPa": -19.8, "gap_slope_with_log_volume_eV": 0.89, "least_direct_gap_slope_with_log_volume_eV": 0.89, "hydrostatic_bulk_modulus_GPa": 45.2}, "ground_state": {"method": "r²SCAN+rVV10", "program": "dft", "energy_above_hull_meV_per_atom": 49, "band_gap_eV": 0.9, "band_gap_with_spin_orbit_eV": 0.9, "magnetic_order": "none"}, "notes_on_the_results": {"notes": ["With 2% less and more volume (steps of 0.02 in ln V), and the shape and atoms relaxed, the pressure changes by +0.95 and −0.86 GPa, which is a bulk modulus of 45.2 GPa. Each 1% of volume changes a by 0.23%, b by 0.46% and c by 0.31%.", "The r²SCAN+rVV10 gap changes by −19 meV when squeezed and by +17 meV when stretched, so dE/d ln V is 0.89 eV and dE/dP is −19.8 meV per GPa.", "The gap stays direct, so the least direct gap has nearly the same slope.", "A slope of under 1 eV in the volume is within the method's error, so even its sign is unsure.", "The remaining notes are on the crystal's structure and ground state.", "At its size, the gap in r²SCAN+rVV10 is typically 20 to 40% too narrow, by our tests, and can be under half the real one."]}, "run_times": {"this_property": ["r²SCAN+rVV10 relaxation in a fixed cell, 8 runs (18 atoms, 80 k-points): from 22 s to 54 s (both of those: 3 steps) on 16 vCPUs, summing to 4.5 min.", "r²SCAN+rVV10 single point with band energies, 3 runs (18 atoms, 80 k-points, bands at 54 k-points): 19 to 20 s each on 16 vCPUs (AMD EPYC), summing to 58 s.", "Together these used 87 vCPU-minutes."]}}